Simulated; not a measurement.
{"material": "amorphous C₈₄Si₉O₇ at 2.307 g/cm³", "family": "covalent amorphous films", "design": {"base": "C", "second": "O", "second_percent": 7, "third": "Si", "third_percent": 9, "fourth": null, "fourth_percent": 0, "packing": 73}, "nominal_atomic_percent": {"C": 84.0, "O": 7.0, "Si": 9.0}, "method": "One cell of this glass, which learned potentials quenched from the melt and DFT then relaxed. One cell's values scatter about the glass's. Springs hindered gas molecules from forming while it was hot, and O from bonding to C or H. The density is an input. So fast a quench leaves far more dangling bonds than a real film has, and the composition may really crystallise or unmix. VASP then calculated the cells in r²SCAN+rVV10 at one k-point, without spin. A cell counts as relaxed if no force is over 0.15 eV/Å. A learned potential proposes how the ions follow a strain or a field, and directions in which it slides are pinned. That can leave one cell's modulus a fifth too high. The moduli are Voigt's averages, an upper bound. Neighbours are counted within 0.4 Å of the sum of their covalent radii but not across four-membered rings, and their means are over the atoms other than hydrogen. The mean bond length averages each kind of bond's median, and leaves out bonds to hydrogen. The formation energy is from the elements' crystals and molecules, whose runs had their own cutoff and k-meshes, with no correction. The electrons' responses are plain r²SCAN's. The spectrum is of independent electrons on a finer mesh, with the empty bands raised by HSE06's shift. The index is at 633 nm, from ε∞ in a finite field, with that spectrum's dispersion. A defect's absorption can pull a cell's index below √ε∞.", "check_against_measurements": {"summary": "Against measurements on deposited films, at their measured densities, this method's mean error, and its root-mean-square error in a change, were: Young's modulus 15% high and 31% (9 cases, and 4 with no value); index 31% high and 76% (10 cases, and 7 with no value); dielectric constant κ 4% low and 23% (13 cases, and 1 with no value). Over amorphous materials of all sorts, they were 1% high and 2% for 50 bond lengths, and 1% high and 13% for 53 coordination numbers. The index did no better than predicting no change. No formation energy or thermal conductivity was compared.", "properties": {"Young's modulus": {"bar": "missed, with an error in a change of 31%, against a bar of 22% and 143% for predicting no change", "least_change_taken_as_resolved": "37%"}, "dielectric constant κ": {"bar": "missed, with an error in a change of 23%, against a bar of 15% and 40% for predicting no change", "least_change_taken_as_resolved": "27%"}, "mean bond length": {"bar": "missed, with an error in a change of 2.7% among films, against a bar of 2% and 22% for predicting no change", "least_change_taken_as_resolved": "4%"}, "mean coordination number": {"bar": "missed, with an error in a change of 13% (15% among films), against a bar of 10% and 69% for predicting no change", "least_change_taken_as_resolved": "17%"}}, "failed": {"refractive index": "an error in a change of 76%, against a bar of 3.5% and 18% for predicting no change"}}, "atoms_in_the_cell": {"C": 84, "O": 7, "Si": 9}, "density_g_per_cm3": 2.307, "youngs_modulus_gpa": 234.078, "mean_coordination": 3.1, "mean_bond_length_angstrom": 1.528, "formation_energy_ev_per_atom": 0.233, "pressure_gpa": -1.144, "bulk_modulus_gpa": 145.252, "shear_modulus_gpa": 95.044, "failures": [], "structure_from_the_learned_potential": {"cubic_cell_side_angstrom": 9.962, "positions_angstrom": {"C": [[4.398, 4.89, 4.536], [2.427, 0.446, 6.509], [2.942, 5.881, 0.574], [9.622, 6.569, 9.58], [3.199, 7.267, 0.912], [6.552, 7.396, 0.924], [7.36, 0.288, 3.178], [3.511, 2.995, 9.172], [5.746, 9.168, 4.966], [8.56, 8.049, 4.814], [8.954, 3.638, 4.54], [0.476, 8.944, 0.174], [3.8, 3.142, 2.774], [0.59, 5.584, 4.551], [2.485, 7.519, 2.084], [7.13, 6.169, 4.275], [5.137, 2.651, 5.99], [2.679, 2.918, 1.728], [8.89, 2.232, 4.209], [4.081, 4.267, 3.507], [1.529, 3.972, 1.758], [8.949, 5.394, 0.166], [5.798, 7.887, 5.56], [0.513, 9.858, 1.295], [5.998, 6.588, 4.956], [4.344, 3.086, 7.018], [5.898, 9.88, 3.531], [0.175, 6.445, 8.256], [9.314, 9.314, 4.848], [5.238, 8.0, 6.958], [5.009, 5.646, 5.496], [2.266, 1.229, 0.176], [5.393, 8.489, 1.101], [1.075, 7.268, 7.666], [2.166, 9.029, 6.639], [9.636, 7.769, 0.392], [5.332, 0.073, 6.006], [4.986, 9.159, 2.507], [1.745, 6.362, 2.437], [3.996, 4.335, 8.895], [4.434, 4.403, 7.573], [2.985, 2.421, 0.347], [2.802, 1.062, 7.783], [1.245, 6.965, 6.316], [8.174, 9.493, 2.345], [4.316, 7.764, 0.34], [5.054, 1.311, 5.467], [2.048, 1.64, 2.389], [0.914, 3.603, 3.079], [9.637, 5.446, 7.151], [4.949, 6.826, 7.71], [1.504, 0.848, 1.287], [8.045, 5.633, 7.026], [1.652, 8.513, 7.901], [2.153, 0.541, 8.959], [6.28, 3.185, 5.281], [0.474, 5.908, 5.917], [0.258, 1.499, 4.164], [1.909, 7.988, 5.623], [4.795, 5.628, 6.941], [1.074, 2.273, 3.274], [3.542, 2.261, 7.941], [6.271, 6.567, 9.843], [4.238, 1.862, 3.172], [9.904, 0.081, 3.783], [6.519, 2.207, 4.275], [4.83, 6.718, 9.281], [7.825, 8.869, 7.801], [0.096, 4.325, 4.019], [5.346, 1.351, 3.999], [9.486, 0.019, 6.151], [2.025, 5.34, 1.54], [2.643, 8.406, 3.089], [1.374, 6.496, 3.791], [9.582, 9.766, 2.431], [5.216, 9.374, 7.301], [7.701, 1.583, 3.834], [8.092, 7.228, 3.781], [3.606, 9.483, 2.858], [8.731, 9.528, 7.138], [3.278, 0.892, 2.926], [1.398, 9.291, 9.014], [3.903, 5.508, 9.615], [1.985, 7.763, 4.255]], "O": [[8.698, 2.787, 7.741], [0.983, 2.822, 6.523], [5.901, 9.585, 0.293], [6.891, 1.321, 8.828], [8.859, 2.634, 0.39], [0.891, 3.67, 8.998], [6.782, 3.86, 9.167]], "Si": [[6.369, 9.767, 8.693], [0.899, 1.306, 5.92], [7.732, 7.493, 6.457], [9.96, 3.906, 0.412], [7.537, 4.59, 5.338], [7.48, 5.345, 9.077], [0.102, 3.649, 7.589], [7.796, 2.599, 9.091], [8.21, 7.73, 1.793]]}}, "structure_relaxed_by_dft": {"cubic_cell_side_angstrom": 9.962, "positions_angstrom": {"C": [[4.481, 4.878, 4.479], [2.499, 0.468, 6.457], [2.93, 5.894, 0.564], [9.633, 6.596, 9.581], [3.196, 7.283, 0.902], [6.506, 7.358, 0.933], [7.367, 0.28, 3.187], [3.514, 3.015, 9.163], [5.798, 9.189, 4.992], [8.561, 8.021, 4.803], [8.958, 3.629, 4.537], [0.471, 8.985, 0.132], [3.846, 3.148, 2.724], [0.594, 5.58, 4.562], [2.491, 7.533, 2.077], [7.122, 6.133, 4.284], [5.051, 2.635, 5.978], [2.702, 2.92, 1.709], [8.89, 2.23, 4.202], [4.131, 4.298, 3.44], [1.536, 3.981, 1.767], [8.942, 5.441, 0.202], [5.915, 7.885, 5.619], [0.508, 9.879, 1.276], [5.987, 6.598, 4.955], [4.276, 3.115, 6.99], [5.908, 9.884, 3.544], [0.167, 6.454, 8.257], [9.313, 9.317, 4.822], [5.291, 7.983, 6.985], [5.005, 5.668, 5.485], [2.274, 1.238, 0.159], [5.394, 8.467, 1.091], [1.047, 7.307, 7.648], [2.221, 9.019, 6.611], [9.638, 7.803, 0.356], [5.309, 0.065, 6.019], [4.983, 9.165, 2.551], [1.763, 6.367, 2.447], [3.979, 4.345, 8.883], [4.4, 4.422, 7.556], [2.989, 2.43, 0.333], [2.814, 1.079, 7.767], [1.239, 6.982, 6.311], [8.184, 9.464, 2.339], [4.292, 7.79, 0.302], [4.852, 1.27, 5.485], [2.064, 1.635, 2.392], [0.936, 3.606, 3.092], [9.649, 5.444, 7.159], [4.953, 6.824, 7.711], [1.523, 0.849, 1.282], [8.05, 5.632, 7.051], [1.643, 8.548, 7.868], [2.15, 0.566, 8.925], [6.251, 3.134, 5.315], [0.478, 5.908, 5.924], [0.245, 1.499, 4.157], [1.937, 7.997, 5.621], [4.774, 5.641, 6.916], [1.105, 2.279, 3.299], [3.523, 2.286, 7.925], [6.222, 6.525, 9.849], [4.257, 1.882, 3.156], [9.906, 0.085, 3.773], [6.511, 2.176, 4.325], [4.804, 6.714, 9.262], [7.87, 8.867, 7.887], [0.115, 4.324, 4.048], [5.322, 1.341, 4.031], [9.47, 9.954, 6.118], [2.027, 5.346, 1.551], [2.632, 8.415, 3.091], [1.383, 6.5, 3.795], [9.576, 9.777, 2.41], [5.234, 9.374, 7.319], [7.69, 1.575, 3.85], [8.084, 7.197, 3.796], [3.603, 9.492, 2.902], [8.717, 9.482, 7.121], [3.293, 0.902, 2.917], [1.375, 9.328, 8.985], [3.876, 5.524, 9.605], [1.99, 7.762, 4.244]], "O": [[8.7, 2.781, 7.773], [0.962, 2.795, 6.528], [5.942, 9.566, 0.337], [6.914, 1.312, 8.88], [8.869, 2.658, 0.432], [0.893, 3.694, 9.011], [6.781, 3.847, 9.202]], "Si": [[6.374, 9.77, 8.716], [0.921, 1.287, 5.908], [7.762, 7.487, 6.475], [0.003, 3.936, 0.426], [7.518, 4.57, 5.355], [7.458, 5.342, 9.079], [0.105, 3.65, 7.595], [7.807, 2.598, 9.129], [8.191, 7.662, 1.764]]}}, "run_times": ["melt and quenches on learned NEPs in LAMMPS, and an anneal on PET-MAD-S 1.6, 6 runs (100 atoms): 5,041 to 6,929 s each on 4 vCPUs (AMD EPYC).", "r²SCAN+rVV10 relaxation in VASP, 4 runs (100 atoms): 382 to 735 s each on 16 vCPUs (AMD EPYC, Intel Xeon).", "a step, with no result, 2 runs: 64 to 80 s each on 16 vCPUs (AMD EPYC, Intel Xeon).", "r²SCAN+rVV10 elastic constants in VASP, 4 runs (100 atoms): 470 to 649 s each on 16 vCPUs (AMD EPYC, Intel Xeon).", "HSE06 levels in VASP, 2 runs (100 atoms): 58 to 94 s each on 16 vCPUs (Intel Xeon).", "r²SCAN optical spectrum in VASP, 2 runs (100 atoms): 230 to 276 s each on 16 vCPUs (Intel Xeon)."]}